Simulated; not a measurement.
{"step": "MoO(CH2CHCH2)* → Mo(CH2CHCH2)* + O*", "face": "Mo(110)", "about": "Part of a network of reactions for the thermal atomic layer deposition of Mo on itself. The slab was cut from the crystal at rev-vdW-DF2's lattice (a = 3.149 Å), and is 6.7 Å thick, with its lowest 50% of atoms held. In rev-vdW-DF2's tests of this slab with Cl, CO and an adatom, a finer k-mesh than the energies' moved an energy of adsorption by up to 0.03 eV (1.5%), a wider cell (where the site was the same) by 0.02 eV (0.8%), and more held layers by 0.02 eV (0.9%), where the percentages are of those energies' mean size. ", "method": "Plane-wave PAW DFT in our DFT code. rev-vdW-DF2 made the structures and vibrations, from starts that learned potentials proposed, and r²SCAN+rVV10, optB88-vdW and RPBE are single points on those structures. optB88-vdW is close kin to rev-vdW-DF2, so their agreement shows little, and RPBE has no dispersion, so it binds large fragments too weakly. A star marks what is adsorbed. Each fragment is alone in its cell on a clean face, where a film that grows is crowded and rough. Energies are electronic, with no zero-point energy unless they say so. The slab is Mo64, with its lowest 32 atoms held, in a cell of 1.12 nm² by 25 Å, with a dipole correction. Its k-mesh is 2×2 shifted for structures and 3×3 for energies, which are extrapolated from a Gaussian smearing of 0.2 eV. Each energy had a search for lower electronic states. rev-vdW-DF2's also tested for a magnet, and the other methods have spin only where it found one. Wavenumbers are with the slab held still, so by the reduced mass the stretch of a bond to one of its atoms is too low, by up to about half where that atom is much the lighter. Reactants and products are each at their lowest found, and apart, from runs that aren't among those timed here. Atoms count as bonded within 1.22 times the sum of their covalent radii plus 0.1 Å, and hollows of different stacking aren't told apart.", "search": "The learned potential PET-MAD began 18 scans and 40 guesses with the bonds half made, and refined the lowest, which it also tried at 24 other places. Another learned potential climbed from 32 copies of the lowest tops. DFT tried 4 of the lowest paths, and a lower one may exist. Moves between sites and conformers are taken to be faster than the step. One calculator jumped between all these structures, which is the likely cause of any warning on its trajectory's energy.", "known_errors": ["Against 15 barriers of small molecules on Ru, Rh, Ir and NiAl, derived from measurements (three are those of functionals that match molecular beams, one of them RPBE), the mean absolute error was 0.41 eV (46% of the mean size) in rev-vdW-DF2, 0.50 (55%) in r²SCAN+rVV10, 0.35 (39%) in optB88-vdW and 0.16 (18%) in RPBE. On average rev-vdW-DF2 put the 7 from the gas 0.56 eV (77%) too low, the 5 splittings on the surface 0.29 eV (31%) too low and the 3 recombinations 0.28 eV (22%) too high. In rev-vdW-DF2, 29 differences between them of over 0.2 eV (0.87 on average) were 58% off, and 86% had the right sign. So rev-vdW-DF2 missed our pass mark (0.2 eV and 25%, with differences under 50% off and 85% right in sign). RPBE met it. Trends between faces are barely tested. No measured case had a halogen, a precursor or a large ligand, or was on Mo or a silicide.", "In all 26 whole reactions that were checked against tabulated enthalpies (of metal halides, carbonyls and RuO₄), all four methods put the way from the gaseous precursor to the film too far uphill, by a mean 1.6 to 1.9 eV a molecule (47% to 57% of the mean size). Their spread doesn't show this error, and how it's shared among the steps is unknown.", "A random 162 steps were searched again on PET-MAD alone, about three times as hard and from another seed. In rev-vdW-DF2 its top was over 0.1 eV lower (about 14% of a typical barrier) in 24, and that much higher in 11. Only 10 of the lower ones were converged saddles that lead to the products, and those were at most 0.5 eV lower.", "As a test of the program alone, VASP made r²SCAN+rVV10 single points on the same structures for 1099 steps of smaller fragments without spin. Its barriers differed from our DFT code's by a mean 0.004 eV (0.6% of their mean size), and by at most 0.03."], "outcome": "The top is a saddle that was converged on DFT's forces, with a negative curvature along its mode. DFT relaxations from its two sides gave the structures before and after it. Those could stop at 0.05 eV/Å, so either may be a shelf and no true minimum.", "top_above_the_reactants_eV": {"rev-vdW-DF2": 0.87, "r²SCAN+rVV10": 0.92, "optB88-vdW": 0.84, "RPBE": 0.82, "range": "0.10 eV, 12% of their mean size (0.08 eV without RPBE)"}, "reaction_energy_eV": {"rev-vdW-DF2": 0.08, "r²SCAN+rVV10": 0.11, "optB88-vdW": 0.12, "RPBE": 0.2, "range": "0.12 eV, 94% of their mean size (0.04 eV without RPBE)", "signs": "agree"}, "rates": {"about": "By transition-state theory, at kT/h over the highest in free energy of the top and the two sides, with no tunnelling, diffusion or count of equivalent paths. Where two fragments meet, a constant is per site, and is to be multiplied by both coverages. The adsorbate's atoms vibrate harmonically on a rigid slab, with imaginary modes and those under 50 cm⁻¹ raised to that, which understates the entropy of what is loosely bound.", "°C": [200, 300, 400], "forward": {"rev-vdW-DF2_zero_point_change_to_the_top_eV": -0.04, "rev-vdW-DF2_prefactor_over_the_top_at_300_°C_per_s": "1.6e+13", "log10_rate_constant_per_s": {"rev-vdW-DF2": [4.3, 5.9, 7.0], "r²SCAN+rVV10": [3.7, 5.4, 6.6], "optB88-vdW": [4.6, 6.1, 7.2], "RPBE": [4.8, 6.3, 7.4], "range": [1.1, 0.9, 0.8], "range_without_RPBE": [0.9, 0.7, 0.6]}}, "backward": {"rev-vdW-DF2_zero_point_change_to_the_top_eV": 0.0, "rev-vdW-DF2_prefactor_over_the_top_at_300_°C_per_s": "1.4e+13", "log10_rate_constant_per_s": {"rev-vdW-DF2": [4.7, 6.2, 7.3], "r²SCAN+rVV10": [4.4, 6.0, 7.1], "optB88-vdW": [5.4, 6.8, 7.8], "RPBE": [6.5, 7.7, 8.6], "range": [2.1, 1.7, 1.5], "range_without_RPBE": [1.0, 0.8, 0.7]}}}, "in_rev-vdW-DF2": {"apart": {"MoO(CH2CHCH2)*": "Mo to 4 Mo; C to 1 Mo; C to 3 Mo; H to 1 Mo (×2); O to 3 Mo", "Mo(CH2CHCH2)*": "Mo to 4 Mo; C to 3 Mo; H to 1 Mo; C to 1 Mo; C to 2 Mo", "O*": "O to 3 Mo"}, "along_the_path": {"before": {"eV_against_the_top_on_the_structures_mesh": -0.85, "parting_Mo1–O10_Å": 2.07, "bonded": "Mo to 4 Mo; C to 1 Mo; C to 3 Mo; H to 1 Mo (×2); O to 3 Mo"}, "top": {"eV_against_the_top_on_the_structures_mesh": 0.0, "parting_Mo1–O10_Å": 2.81, "bonded": "Mo to 4 Mo; C to 1 Mo; C to 3 Mo; H to 1 Mo (×2); O to 3 Mo"}, "after": {"eV_against_the_top_on_the_structures_mesh": -0.51, "parting_Mo1–O10_Å": 3.58, "bonded": "Mo to 4 Mo; C to 1 Mo; C to 3 Mo; H to 1 Mo (×2); O to 3 Mo"}}, "at_the_top": {"bonds_to_the_slab_Å": {"Mo1–Mo(s)": [2.45, 2.46, 2.81, 2.92], "C5–Mo(s)": [2.41], "C7–Mo(s)": [2.33, 2.34, 2.43], "H8–Mo(s)": [2.1], "H9–Mo(s)": [2.14], "O10–Mo(s)": [2.02, 2.03, 2.5]}, "own_bonds_Å": {"Mo1–C2": 2.15, "Mo1–C5": 2.44, "C2–C5": 1.45, "C5–C7": 1.49, "C7–H8": 1.14}, "bader_charge_e": -1.58, "bader_charges_e": {"Mo1": 0.36, "C2": -0.27, "C5": -0.21, "C7": -0.46, "O10": -1.1}, "work_function_eV": {"clean": 4.84, "with_it": 4.18}, "d_band_centre_of_the_bonded_atoms_when_clean_eV": -0.21, "largest_move_of_a_slab_atom_Å": 0.2, "wavenumbers_cm-1": "266i 80 99 141 190 221 243 274 378 383 434 449 496 560 652 785 856 883 1007 1070 1134 1173 1270 1313 1383 2488 2582 2962 3006 3053", "structure_Å": "Mo1 0.00 0.00 1.90; C2 -1.51 -0.13 3.42; H3 -1.07 0.30 4.33; H4 -1.92 -1.14 3.54; C5 -2.21 0.80 2.55; H6 -2.21 1.85 2.86; C7 -3.41 0.38 1.77; H8 -3.66 -0.70 2.06; H9 -4.30 0.99 2.11; O10 2.74 -0.13 1.29; Mo(s) 0.84 1.31 0.00; Mo(s) 1.77 -1.43 0.07; Mo(s) -1.89 1.18 0.19; Mo(s) -0.89 -1.38 0.08; Mo(s) -4.66 1.28 0.02; Mo(s) -3.65 -1.33 0.05; Mo(s) 3.59 1.24 0.09; Mo(s) 4.51 -1.38 0.03"}}, "run_times": ["a search for a fragment's poses with the learned potential PET-MAD (74 atoms): 667 s on 16 vCPUs (AMD EPYC).", "a search for a step's saddles with the learned potential PET-MAD (74 atoms): 495 s on 16 vCPUs (AMD EPYC).", "rev-vdW-DF2 search for a saddle and its ends in our DFT code, with the learned potential PET-MAD choosing the steps, 3 runs (74 atoms): 375 to 1,531 s each on 16 vCPUs (AMD EPYC).", "rev-vdW-DF2 relaxation of a slab in our DFT code (64 atoms): 29 s on 16 vCPUs (AMD EPYC).", "rev-vdW-DF2 single point on a slab in our DFT code, with a search for lower electronic states, 3 runs (64 to 74 atoms): 20 to 539 s each on 16 vCPUs (AMD EPYC).", "r²SCAN+rVV10 single point on a slab in our DFT code, with a search for lower electronic states, 2 runs (64 to 74 atoms): 166 to 258 s each on 16 vCPUs (AMD EPYC).", "optB88-vdW single point on a slab in our DFT code, with a search for lower electronic states, 2 runs (64 to 74 atoms): 41 to 74 s each on 16 vCPUs (AMD EPYC).", "RPBE single point on a slab in our DFT code, with a search for lower electronic states, 2 runs (64 to 74 atoms): 38 to 45 s each on 16 vCPUs (AMD EPYC).", "searches for saddles and their ends with a learned potential, and not DFT (74 atoms): 17 s on one shared H100.", "rev-vdW-DF2 force constants of an adsorbate by finite differences in our DFT code, 2 runs (74 atoms): 666 to 667 s each on 16 vCPUs (AMD EPYC)."]}